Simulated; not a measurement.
{"formula": "Ca2UHfN4", "space_group": "P2/m", "property": "relaxed structure and formation energy", "method": {"name": "r²SCAN", "program": "dft", "known_error": "On compounds of Pa to Cm in our tests, with or without rVV10, it missed over 50 measured formation enthalpies by 0.07 to 0.08 eV per atom and 147 volumes by 2.2% on average. Its competing phases and elements may have used any of our builds. Put on one zero, their energies agreed within 0.13 meV per atom in nine of ten, but about one magnetic run in fifty ended in another state."}, "notes": ["A learned potential took the relaxation's first steps, and DFT finished it. No distortion of lower symmetry was looked for, except any that an order of spins or orbitals brings, so the crystal may be unstable against one.", "The values with spin–orbit coupling rest on a further run, with no atom moved and the spins started along c. All the others leave it out. With Pa to Cm we haven't tested the coupling's effect on the formation energy against measurement, and it can differ much between functionals and between programs.", "The hull is built from a list of measured and predicted phases of these elements, in the same method. Most of those were relaxed by a learned potential and then loosely by DFT, which in a few left the potential's cell as it was.", "In our tests the cohesive energies of 22 transition metals missed by 0.4 eV per atom on average, and a compound carries its elements' errors in proportion.", "In our tests the cohesive energies of Th to Cm missed by up to 1 eV per atom.", "The states at the Fermi level are averaged over about 0.1 eV.", "A label such as Ca1 counts that element's sites, in the structure's order.", "Through its 6 N, Ca1 shares edges with 6 Ca, 4 U and 2 Hf, and corners with 6 Hf. Through its 6 N, Ca2 shares edges with 6 Ca, 2 U and 4 Hf, and corners with 6 U. Through its 6 N, U shares edges with 6 Ca, 2 U and 4 Hf, and corners with 6 Ca. Through its 6 N, Hf shares edges with 6 Ca, 4 U and 2 Hf, and corners with 6 Ca.", "Our list of phases has no other structure of this formula, so none was compared.", "A partly filled 5f shell has several states in r²SCAN, and a calculation can end in one that is up to 0.1 eV per atom above the lowest, with another gap and another ranking of the magnetic orders. In our tests, r²SCAN's volumes for metals with moments on uranium ran from 4% too small to 7% too large. In our tests against measurement, r²SCAN bound U₂N₃ too strongly, by 0.12 to 0.15 eV per atom, though it had UN's formation energy right.", "The moments on uranium are the spins alone, without the orbital moment, which opposes the spin and is usually as large or larger. The real moments on uranium, and their order, may be quite different, and in many such metals they vanish.", "Uranium has no stable isotope, so this crystal is radioactive.", "r²SCAN can give a metal moments that are too large, or that the real one lacks, and can choose the wrong order."], "caution": "Some of these results are doubtful; see the notes after them.", "structure": {"cell": {"a": 5.861, "b": 3.397, "c": 5.936, "beta": 108.62}, "sites": [["Ca", "1a", 0, 0, 0], ["Ca", "1e", 0.5, 0.5, 0], ["U", "1f", 0, 0.5, 0.5], ["Hf", "1g", 0.5, 0, 0.5], ["N", "2m", 0.2504, 0, 0.7159], ["N", "2n", 0.2659, 0.5, 0.2889]], "relaxed_in": "r²SCAN", "before_relaxation": {"source": "a calculated one from the Alexandria database", "space_group": "P2/m", "cell": {"a": 5.848, "b": 3.394, "c": 5.964, "beta": 108.56}, "sites": [["Ca", "1a", 0, 0, 0], ["Ca", "1e", 0.5, 0.5, 0], ["U", "1f", 0, 0.5, 0.5], ["Hf", "1g", 0.5, 0, 0.5], ["N", "2m", 0.2455, 0, 0.7142], ["N", "2n", 0.2631, 0.5, 0.2904]]}}, "values": {"formation_energy_eV_per_atom": -1.666, "energy_above_hull_meV_per_atom": 31, "cohesive_energy_eV_per_atom": 6.06, "band_gap_eV": 0.0, "states_at_fermi_level_per_eV_per_atom": 0.27, "unenhanced_sommerfeld_coefficient_mJ_per_K2_per_mol_of_atoms": 0.63, "density_g_per_cm3": 8.19, "volume_Å3_per_atom": 14.0, "magnetic_order": "ferromagnetic", "kind_of_order_is_decided_in_this_method": true, "net_moment_μB_per_formula_unit": 1.71, "formation_energy_with_spin_orbit_eV_per_atom": -1.68, "band_gap_with_spin_orbit_eV": 0.0, "states_at_fermi_level_with_spin_orbit_per_eV_per_atom": 0.33, "dimensions_of_bonding": 3, "is_polar": false, "nearest_neighbours_Å": {"Hf–N": 2.23, "U–N": 2.29, "Ca–N": 2.51}, "neighbours": {"Ca1": "6 N at 2.56 Å [CaN₆ octahedron, angles 83 to 97°]", "Ca2": "6 N at 2.51 Å [CaN₆ octahedron, angles 83 to 97°]", "U": "6 N (2 at 2.29 and 4 at 2.34 Å), 4 Hf at 3.39 Å and 2 U at 3.40 Å [UN₆ octahedron, angles 83 to 97°]", "Hf": "6 N (2 at 2.23 and 4 at 2.29 Å), 4 U at 3.39 Å and 2 Hf at 3.40 Å [HfN₆ octahedron, angles 84 to 96°]", "N1": "1 Hf at 2.23 Å, 2 U at 2.34 Å and 3 Ca (2 at 2.51 and 1 at 2.56 Å)", "N2": "2 Hf at 2.29 Å, 1 U at 2.29 Å and 3 Ca (1 at 2.51 and 2 at 2.56 Å)"}, "shortest_distances_of_other_pairs_Å": {"Ca–Ca": 3.39, "Ca–U": 3.42, "Ca–Hf": 3.42}, "lowest_mixture_of_other_formulas": [{"formula": "Ca2UN3", "space_group": "Fddd", "share_of_atoms": 0.5, "formation_energy_eV_per_atom": -1.584, "structure_is_by_analogy": true}, {"formula": "CaHfN2", "space_group": "R-3m", "share_of_atoms": 0.333, "formation_energy_eV_per_atom": -1.818, "structure_is_from": "the Materials Project"}, {"formula": "UHfN2", "space_group": "R-3m", "share_of_atoms": 0.167, "formation_energy_eV_per_atom": -1.792, "structure_is_from": "the Materials Project"}], "energy_above_that_mixture_meV_per_atom": 31}, "notes_on_the_results": {"notes": ["The formation energy is relative to fcc Ca, α-U, hcp Hf and N₂ molecules.", "Its electrons could fill whole bands, but these overlap the next by at least 1.38 eV. DFT can miss strong correlation in the 5f bands of uranium, so the real states at the Fermi level may be quite different."]}, "run_times": {"relaxation_and_ground_state": ["The learned potential PET-OMat, first guess at the structure, which DFT may not use (8 atoms): 6 s on 4 vCPUs (Intel Xeon).", "r²SCAN single point, 2 runs (8 atoms): 18 s (80 k-points, spin-polarised) and 24 s (384 k-points, light settings) on 4 vCPUs (Intel Xeon).", "r²SCAN single point, 18 runs (spin-polarised): from 7 s (8 atoms, 432 k-points, light settings) to 71 s (16 atoms, 420 k-points) on 16 vCPUs, summing to 7.5 min.", "r²SCAN relaxation, 2 runs (spin-polarised): 95 s (16 atoms, 180 k-points, 6 steps) and 1.8 min (8 atoms, 336 k-points, 7 steps) on 16 vCPUs (Intel Xeon).", "r²SCAN single point with band energies (8 atoms, 840 k-points, bands at 514 k-points, spin-polarised): 20 s on 16 vCPUs (Intel Xeon).", "r²SCAN single point with density of states (8 atoms, 150 k-points, 1,200-point k-mesh for the density of states, spin-polarised): 18 s on 16 vCPUs (Intel Xeon).", "r²SCAN+SOC single point with density of states (8 atoms, 150 k-points, 1,200-point k-mesh for the density of states): 47 s on 16 vCPUs (Intel Xeon).", "Together these used 3.3 vCPU-hours."]}}